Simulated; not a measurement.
{"formula": "MnCu4In", "space_group": "P6_3mc", "property": "Bader charges", "method": {"name": "r²SCAN, with Bader's analysis of the density", "program": "our DFT code", "known_error": "In our tests on over 100 crystals, our DFT code's and VASP's mean charges of an element differed by 0.01 e in the median, and by about 0.3 e at most, in perchlorates, where our DFT code's match a calculation with all the electrons."}, "notes": ["A Bader charge is not an oxidation state: in a salt it's usually smaller, and in an alloy it also counts how the atoms share the space.", "Our own script averages the atoms' charges, and gives any maximum of the density on a bond between two like atoms of a non-metal or metalloid to those atoms.", "Electrons between the atoms, as in an electride, count as an atom's unless the density has a maximum there.", "The remaining notes are on the crystal's structure and ground state.", "r²SCAN can give a metal moments that are too large, or that the real one lacks, and can choose the wrong order."], "values": {"mean_charges_e": {"Mn": 0.75, "Cu": -0.26, "In": 0.29}, "mean_basin_volumes_Å3": {"Mn": 12.8, "Cu": 13.0, "In": 17.6}}, "structure": {"cell": {"a": 4.91, "c": 7.886}, "sites": [["Mn", "2b", "1/3", "2/3", 0], ["Cu", "2a", 0, 0, 0.0642], ["Cu", "6c", 0.1694, 0.8306, 0.3143], ["In", "2b", "1/3", "2/3", 0.6263]], "relaxed_in": "r²SCAN", "starting_structure": "a calculated one from the Materials Project"}, "ground_state": {"method": "r²SCAN", "program": "our DFT code", "energy_above_hull_meV_per_atom": 0, "magnetic_order": "ferromagnetic"}, "run_times": {"this_property": ["Our DFT code, r²SCAN single point with Bader charges (12 atoms, 700 k-points, spin-polarised): 44 s on 16 vCPUs (AMD EPYC)."]}}